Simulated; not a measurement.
{"material": "amorphous SiO₂/largely crystalline HfO₂ with an oxide layer of 75% Ti and 25% Tc", "family": "dipole layers between amorphous silica and largely crystalline hafnia", "design": {"dopant": "Tc", "codopant": "Ti", "share": 75}, "added_cations_1e14_per_cm2": {"Tc": 1.81, "Ti": 5.44}, "method": "Learned potentials made this structure. NEP89 quenched the two films, and PET-MAD relaxed them, and then, with every mass set to 25 u, melted the middle of the stack at 5000 K, held it at 3200 K for 4.5 ps, cooled it to 1400 K in 9 ps and then to 100 K, and relaxed it. r²SCAN at 500 eV (PAW, Γ point, dipole correction) then relaxed it for up to 12 steps, towards 0.12 eV/Å. Atoms tagged 0 stayed where the potentials put them, and those tagged 2 moved as one body. The undoped stacks' and crystalline oxides' values were calculated beforehand in the DFT code, with the same PAW files. A threshold shift is the vacuum step of a blank, which is the same stack with a layer of HfO₂, less this stack's. In trials with Tc alone, no chain of bonds joined the silica to the hafnia in 8 of 11 cells. The shift of such a cell is that of two separate faces with the oxide between them, and not of a bonded gate stack.", "check_against_measurements": "This method missed its check: for six elements, differences between mean shifts were 0.32 V off, where 0.25 was allowed and predicting no change gives 0.44. That supports a large change's direction, and not its size. The other quantities are unchecked. No measured shift was compared for Tc. Measured with Ti alone, in other stacks: about +0.25 V for 1 nm of its oxide (Maeng et al., Applied Physics Letters 96, 082905, 2010).", "limits": "There is no silicon channel, gate metal or fixed charge, and the layer was put at the interface by hand. The potentials have no explicit long-range electrostatics. PET-MAD's energies favour large dipoles more than r²SCAN's do, so it probably exaggerates differences between layers. The slab's free faces can set its gap. The melt's height is fixed by an assumed volume for each oxide, which the added thickness mostly repeats.", "note": "This is one small glass. Its step scatters from glass to glass by 0.6 to 1.2 V, depending on the layer, so only the mean of many is a prediction. A state's shares are as the DFT code divides it among the atoms, and another division would give other shares.", "zero_of_the_shifts": "The blank only adds HfO₂ to HfO₂, which should shift nothing, yet its vacuum step lies 0.26 ± 0.05 V from that of the stack with no layer, for an unknown cause. So the zero of these shifts is unsure by about that much, and those from the blank were mostly more negative than the measured ones.", "threshold_shift_of_all_cells_V": {"mean": -0.349, "standard_error": 0.079, "cells": 114, "mean_from_the_stack_with_no_layer": -0.101}, "r2SCAN": {"vacuum_step_hafnia_less_silica_eV": -1.661, "slab_gap_eV": 1.394, "highest_filled_state_shares": {"Si": 0.04, "O": 0.95, "Hf": 0.0, "Ti": 0.01, "Tc": 0.0}, "lowest_empty_state_shares": {"Si": 0.01, "O": 0.48, "Hf": 0.01, "Ti": 0.05, "Tc": 0.46}, "threshold_shift_V": 1.04, "largest_force_left_eV_per_angstrom": 0.088, "dopants": {"Tc": {"effective_coordination_number": 4.58, "oxygen_bond_angstrom": 1.776, "share_of_its_oxygens_on_Si": 0.1, "share_of_its_oxygens_on_Hf": 0.4}, "Ti": {"effective_coordination_number": 4.85, "oxygen_bond_angstrom": 1.907, "share_of_its_oxygens_on_Si": 0.38, "share_of_its_oxygens_on_Hf": 0.35}}, "Si_O_Si_bridges": 42, "oxygens_on_one_Si": 12, "O_O_bonds": 0}, "structure_from_the_learned_potentials": {"cell_angstrom": [10.5, 10.5, 30.0], "elements": "Si O O Si Si O O O O Si O O O Si O Si O Si O O O O Si O Si Si Si Si O O Si O O O Si Si Si Si O O O O Si O O O Si O O O O O O O O Si O O O O O O O O O Si O Si O Si O Si O O O Hf O O Hf O Hf Hf Hf O O Hf Hf O Hf O O O Hf O Hf O O O O O Hf Hf O O Hf O Hf O O O O O O Hf Hf O O Hf O O O O O Hf O Hf O O O Hf O Hf O O O Hf Hf O O Hf O O O O O Ti O Ti O O O O Ti O Ti O O Tc O O Ti O O O O O Tc O O Ti O", "tags": "011110101110101011011100011100110011010010000101001111111101111000100001212211212121211222211211112122212211112111122122121122222212211212112121111111111111111111111111111", "positions_angstrom": [[6.169, 8.598, 8.584], [1.126, 10.088, 11.246], [9.839, 3.174, 9.76], [10.007, 10.011, 10.943], [7.695, 4.111, 12.636], [3.147, 6.063, 6.825], [2.93, 4.989, 10.889], [7.966, 6.501, 6.082], [5.292, 8.049, 9.946], [7.568, 7.26, 12.374], [7.918, 4.616, 16.436], [3.481, 0.656, 8.245], [7.868, 3.687, 14.223], [1.668, 5.991, 7.516], [6.293, 8.379, 12.257], [1.436, 3.488, 6.216], [3.855, 1.107, 15.537], [1.574, 8.848, 14.957], [7.749, 8.847, 8.776], [10.324, 4.844, 15.098], [5.34, 1.193, 10.235], [1.832, 7.394, 11.4], [9.06, 3.06, 6.562], [9.16, 4.525, 7.206], [2.323, 1.757, 8.433], [10.439, 3.856, 11.095], [4.404, 5.868, 13.927], [1.773, 6.083, 10.512], [2.502, 4.258, 5.203], [5.231, 5.897, 5.425], [8.774, 7.818, 9.523], [9.228, 3.894, 12.148], [0.892, 1.212, 8.954], [1.892, 6.64, 8.995], [4.858, 8.029, 11.555], [9.016, 3.953, 15.43], [6.396, 6.218, 6.569], [2.002, 8.895, 11.946], [6.425, 4.864, 7.506], [9.197, 1.808, 7.595], [2.84, 5.552, 14.283], [5.918, 7.503, 7.425], [6.14, 3.351, 6.929], [2.119, 2.193, 6.88], [5.834, 2.175, 7.999], [2.91, 2.83, 9.489], [3.899, 4.96, 5.853], [3.636, 9.093, 11.813], [10.445, 3.09, 5.622], [4.702, 3.563, 6.18], [3.18, 9.04, 14.976], [4.075, 2.67, 11.884], [0.337, 5.378, 10.734], [6.034, 9.864, 14.984], [4.516, 6.649, 12.469], [5.59, 1.916, 11.681], [1.316, 3.096, 11.602], [9.234, 0.627, 10.038], [7.493, 2.953, 6.047], [2.06, 5.178, 17.122], [8.124, 7.159, 10.845], [10.028, 8.654, 10.05], [9.468, 2.522, 15.998], [9.209, 6.753, 8.413], [0.376, 6.528, 6.595], [5.028, 0.92, 8.664], [9.0, 10.085, 12.201], [9.854, 1.72, 9.078], [5.696, 10.062, 8.164], [9.309, 6.097, 6.965], [1.32, 4.409, 7.576], [2.855, 3.352, 11.033], [7.325, 10.225, 22.979], [7.345, 0.852, 19.324], [2.072, 2.489, 24.745], [5.576, 3.861, 23.269], [5.611, 6.249, 21.037], [4.867, 6.765, 18.82], [3.827, 6.444, 24.372], [2.052, 8.808, 21.137], [2.075, 3.859, 23.272], [5.726, 10.074, 19.366], [9.075, 9.111, 23.272], [5.686, 10.388, 17.378], [5.578, 5.299, 24.796], [7.282, 2.304, 20.662], [0.371, 7.455, 20.621], [7.324, 7.699, 22.788], [0.327, 6.446, 24.372], [0.322, 7.698, 22.788], [9.075, 7.74, 24.745], [5.654, 8.847, 21.135], [2.005, 10.099, 19.401], [5.577, 0.049, 24.795], [1.848, 4.821, 19.073], [0.339, 8.913, 19.192], [9.034, 3.589, 21.121], [4.116, 8.246, 17.047], [2.072, 7.739, 24.747], [0.15, 3.59, 19.092], [2.074, 9.11, 23.273], [7.327, 6.446, 24.371], [3.82, 7.698, 22.789], [6.644, 3.205, 11.798], [0.326, 1.196, 24.37], [0.325, 10.224, 22.982], [0.344, 2.25, 20.595], [3.97, 4.411, 19.47], [0.281, 0.879, 18.676], [1.149, 7.426, 15.619], [0.322, 2.447, 22.786], [0.155, 6.085, 19.06], [1.528, 2.412, 16.182], [9.01, 4.926, 19.538], [7.385, 7.475, 20.712], [9.075, 0.049, 24.795], [3.819, 2.447, 22.786], [10.299, 0.901, 16.661], [0.327, 4.975, 22.982], [2.076, 0.048, 24.796], [1.945, 3.679, 21.078], [5.573, 2.491, 24.741], [2.259, 6.407, 20.347], [3.928, 7.556, 20.636], [2.078, 5.298, 24.797], [3.826, 1.197, 24.37], [9.073, 2.491, 24.741], [3.826, 4.974, 22.982], [5.573, 7.74, 24.744], [9.076, 3.861, 23.27], [5.539, 5.152, 17.156], [7.326, 1.197, 24.368], [3.825, 10.223, 22.982], [9.222, 1.079, 20.845], [2.092, 1.104, 20.692], [5.575, 9.111, 23.271], [3.751, 2.66, 20.61], [7.321, 2.45, 22.785], [5.607, 3.606, 21.159], [9.033, 10.127, 19.425], [9.077, 5.299, 24.795], [9.106, 8.831, 21.111], [7.326, 4.976, 22.98], [3.824, 9.175, 19.383], [6.825, 7.673, 16.958], [1.454, 5.661, 15.506], [5.132, 1.227, 20.354], [7.56, 9.953, 13.322], [7.395, 8.852, 19.23], [8.656, 10.474, 17.306], [1.288, 8.851, 13.384], [2.937, 0.302, 17.612], [6.248, 3.928, 15.79], [8.332, 0.293, 14.735], [5.753, 5.047, 19.591], [7.386, 6.119, 19.19], [0.798, 10.049, 15.698], [5.327, 6.981, 16.959], [6.26, 0.775, 12.622], [6.558, 2.168, 16.065], [7.142, 0.447, 16.155], [7.278, 5.686, 12.665], [5.024, 6.842, 15.123], [7.225, 3.703, 19.247], [5.297, 4.53, 14.276], [9.12, 6.3, 21.026], [3.044, 2.06, 16.886], [8.239, 8.083, 13.562], [4.218, 3.278, 16.596], [4.457, 9.907, 15.911], [2.75, 2.554, 18.635]]}, "structure_after_r2SCAN": {"cell_angstrom": [10.5, 10.5, 30.0], "elements": "Si O O Si Si O O O O Si O O O Si O Si O Si O O O O Si O Si Si Si Si O O Si O O O Si Si Si Si O O O O Si O O O Si O O O O O O O O Si O O O O O O O O O Si O Si O Si O Si O O O Hf O O Hf O Hf Hf Hf O O Hf Hf O Hf O O O Hf O Hf O O O O O Hf Hf O O Hf O Hf O O O O O O Hf Hf O O Hf O O O O O Hf O Hf O O O Hf O Hf O O O Hf Hf O O Hf O O O O O Ti O Ti O O O O Ti O Ti O O Tc O O Ti O O O O O Tc O O Ti O", "tags": "011110101110101011011100011100110011010010000101001111111101111000100001212211212121211222211211112122212211112111122122121122222212211212112121111111111111111111111111111", "positions_angstrom": [[6.169, 8.598, 8.584], [1.128, 10.139, 11.214], [9.833, 3.186, 9.737], [10.013, 10.031, 10.917], [7.657, 4.202, 12.57], [3.147, 6.063, 6.825], [2.913, 5.0, 10.904], [7.966, 6.501, 6.082], [5.281, 8.056, 9.912], [7.555, 7.356, 12.366], [7.937, 4.842, 16.345], [3.481, 0.656, 8.245], [7.835, 3.826, 14.17], [1.668, 5.991, 7.516], [6.283, 8.47, 12.201], [1.436, 3.488, 6.216], [3.889, 1.377, 15.341], [1.582, 9.014, 14.889], [7.749, 8.847, 8.776], [10.295, 5.062, 14.963], [5.323, 1.215, 10.232], [1.84, 7.426, 11.374], [9.06, 3.06, 6.562], [9.16, 4.525, 7.206], [2.323, 1.757, 8.433], [10.417, 3.883, 11.067], [4.358, 5.962, 13.834], [1.769, 6.1, 10.509], [2.502, 4.258, 5.203], [5.231, 5.897, 5.425], [8.798, 7.843, 9.507], [9.187, 3.943, 12.099], [0.892, 1.212, 8.954], [1.892, 6.64, 8.995], [4.855, 8.096, 11.503], [9.007, 4.161, 15.33], [6.396, 6.218, 6.569], [2.005, 8.937, 11.89], [6.425, 4.864, 7.506], [9.197, 1.808, 7.595], [2.787, 5.68, 14.157], [5.918, 7.503, 7.425], [6.14, 3.351, 6.929], [2.119, 2.193, 6.88], [5.834, 2.175, 7.999], [2.894, 2.846, 9.483], [3.899, 4.96, 5.853], [3.632, 9.156, 11.757], [10.445, 3.09, 5.622], [4.702, 3.563, 6.18], [3.183, 9.276, 14.894], [4.041, 2.686, 11.878], [0.328, 5.405, 10.729], [6.038, 10.057, 14.93], [4.512, 6.718, 12.384], [5.565, 1.978, 11.654], [1.282, 3.11, 11.586], [9.214, 0.648, 10.042], [7.493, 2.953, 6.047], [2.084, 5.364, 16.987], [8.176, 7.243, 10.869], [10.057, 8.698, 9.992], [9.474, 2.745, 15.91], [9.209, 6.753, 8.413], [0.376, 6.528, 6.595], [5.028, 0.92, 8.664], [9.022, 10.077, 12.189], [9.854, 1.72, 9.078], [5.696, 10.062, 8.164], [9.309, 6.097, 6.965], [1.32, 4.409, 7.576], [2.822, 3.366, 11.024], [7.37, 10.518, 22.821], [7.388, 1.125, 19.191], [2.116, 2.782, 24.587], [5.621, 4.153, 23.112], [5.636, 6.534, 20.873], [4.859, 7.018, 18.687], [3.872, 6.737, 24.214], [2.088, 9.102, 20.977], [2.12, 4.152, 23.114], [5.775, 10.35, 19.26], [9.12, 9.404, 23.114], [5.687, 10.632, 17.28], [5.623, 5.592, 24.638], [7.328, 2.594, 20.507], [0.41, 7.744, 20.465], [7.369, 7.992, 22.63], [0.372, 6.739, 24.214], [0.367, 7.991, 22.63], [9.12, 8.033, 24.587], [5.694, 9.125, 20.991], [2.052, 10.379, 19.23], [5.622, 0.342, 24.637], [1.877, 5.101, 18.951], [0.388, 9.188, 19.033], [9.077, 3.88, 20.955], [4.09, 8.475, 16.934], [2.117, 8.032, 24.589], [0.2, 3.862, 18.936], [2.119, 9.403, 23.116], [7.372, 6.738, 24.213], [3.865, 7.991, 22.631], [6.592, 3.291, 11.76], [0.37, 1.489, 24.212], [0.37, 10.516, 22.824], [0.383, 2.523, 20.444], [3.991, 4.658, 19.317], [0.319, 1.15, 18.529], [1.196, 7.619, 15.623], [0.366, 2.74, 22.628], [0.203, 6.365, 18.913], [1.538, 2.626, 16.04], [9.048, 5.212, 19.37], [7.416, 7.74, 20.561], [9.12, 0.342, 24.638], [3.864, 2.74, 22.628], [10.334, 1.129, 16.518], [0.372, 5.268, 22.824], [2.121, 0.341, 24.638], [1.985, 3.95, 20.907], [5.618, 2.783, 24.583], [2.295, 6.693, 20.215], [3.954, 7.844, 20.495], [2.123, 5.59, 24.639], [3.871, 1.489, 24.212], [9.117, 2.783, 24.583], [3.87, 5.267, 22.824], [5.618, 8.033, 24.586], [9.12, 4.154, 23.112], [5.592, 5.381, 17.112], [7.371, 1.49, 24.21], [3.87, 10.516, 22.824], [9.266, 1.364, 20.704], [2.14, 1.382, 20.522], [5.62, 9.404, 23.113], [3.803, 2.926, 20.47], [7.366, 2.743, 22.627], [5.656, 3.899, 20.999], [9.076, 10.403, 19.291], [9.121, 5.592, 24.638], [9.154, 9.113, 20.961], [7.371, 5.269, 22.822], [3.872, 9.459, 19.244], [6.771, 7.922, 16.781], [1.431, 5.852, 15.4], [5.188, 1.509, 20.238], [7.553, 10.056, 13.291], [7.434, 9.121, 19.091], [8.696, 10.702, 17.188], [1.294, 8.872, 13.328], [2.975, 0.514, 17.393], [6.262, 4.137, 15.722], [8.34, 0.489, 14.647], [5.781, 5.309, 19.42], [7.41, 6.387, 19.045], [0.787, 10.238, 15.56], [5.281, 7.207, 16.832], [6.272, 0.86, 12.592], [6.575, 2.389, 16.043], [7.166, 0.66, 16.072], [7.252, 5.778, 12.615], [4.954, 6.967, 15.025], [7.265, 3.968, 19.08], [5.276, 4.658, 14.191], [9.158, 6.586, 20.856], [3.083, 2.312, 16.709], [8.154, 8.172, 13.604], [4.199, 3.566, 16.372], [4.439, 10.18, 15.833], [2.843, 2.754, 18.454]]}, "run_times": ["melt and quench of 2 cells with the learned potential PET-MAD, 64 runs (171 atoms): 2,274 to 5,690 s each on 4 vCPUs (AMD EPYC, Intel Xeon).", "r²SCAN relaxation, 128 runs (171 atoms): 137 to 883 s each on 16 vCPUs (AMD EPYC, Intel Xeon).", "HSE06 single point, 3 runs (171 atoms): 1,009 to 1,162 s each on 16 vCPUs (AMD EPYC)."]}